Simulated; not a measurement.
{"formula": "CaCu6Al6", "space_group": "Immm", "property": "electric field gradients and quadrupole couplings", "method": {"name": "r²SCAN", "program": "dft", "known_error": "In our tests on 74 crystals, 83 quadrupole couplings of various elements lay typically 10% from the measured ones, and within 25% four times in five, though small ones can be far off."}, "notes": ["The gradients are for atoms at rest. Vzz is the tensor's principal value of largest size. A coupling is the size of eQVzz/h, for the isotope's tabulated quadrupole moment Q (Stone, IAEA, INDC(NDS)-0833, 2021). A site's number counts its element's sites in the structure's order."], "caution": "Some of these results are doubtful; see the notes after them.", "values": {"sites": {"Ca": {"Vzz_1e21_V_per_m2": -0.31, "asymmetry": 0.32, "isotope": "43Ca", "quadrupole_coupling_size_MHz": 0.303, "highest_NQR_line_MHz": 0.064}, "Cu1": {"Vzz_1e21_V_per_m2": 3.03, "asymmetry": 0.73, "Vzz_axis": "along b", "isotope": "63Cu", "quadrupole_coupling_size_MHz": 16.1, "highest_NQR_line_MHz": 8.73}, "Cu2": {"Vzz_1e21_V_per_m2": 2.82, "asymmetry": 0.74, "Vzz_axis": "at 81° to its shortest bond (to Cu)", "isotope": "63Cu", "quadrupole_coupling_size_MHz": 15.0, "highest_NQR_line_MHz": 8.16}, "Al1": {"Vzz_1e21_V_per_m2": -1.56, "asymmetry": 0.64, "isotope": "27Al", "quadrupole_coupling_size_MHz": 5.53, "highest_NQR_line_MHz": 1.55}, "Al2": {"Vzz_1e21_V_per_m2": 1.85, "asymmetry": 0.24, "isotope": "27Al", "quadrupole_coupling_size_MHz": 6.56, "highest_NQR_line_MHz": 1.94}, "Al3": {"Vzz_1e21_V_per_m2": 2.26, "asymmetry": 0.59, "isotope": "27Al", "quadrupole_coupling_size_MHz": 8.0, "highest_NQR_line_MHz": 2.26}}}, "structure": {"cell": {"a": 5.004, "b": 8.57, "c": 8.699}, "sites": [["Ca", "2a", 0, 0, 0], ["Cu", "4h", 0, 0.2675, 0.5], ["Cu", "8k", 0.25, 0.25, 0.25], ["Al", "4g", 0, 0.3472, 0], ["Al", "4i", 0, 0, 0.3498], ["Al", "4j", 0.5, 0, 0.204]], "relaxed_in": "r²SCAN", "starting_structure": "a calculated one from the Alexandria database"}, "ground_state": {"method": "r²SCAN", "program": "dft", "energy_above_hull_meV_per_atom": 12, "magnetic_order": "none"}, "notes_on_the_results": {"notes": ["By Löwdin's projections, Cu1's d orbitals hold 9.72 electrons, and dxy + dx²−y² − (dxz + dyz)/2 − dz² is +0.01, with z along the axis of Vzz; Cu2's d orbitals hold 9.71 electrons, and dxy + dx²−y² − (dxz + dyz)/2 − dz² is +0.03, with z along the axis of Vzz. These counts move charge from anions to cations, so they compare only between sites with like neighbours, and to about 0.03 electron. A positive imbalance makes Vzz more positive, but uneven p orbitals, which aren't counted, often outweigh it.", "At Ca, Al1, Al2 and Al3, a coarser mesh of k-points may change the gradient by up to a quarter, or by 0.04 × 10²¹ V/m² where it is small."]}, "run_times": {"this_property": ["r²SCAN single point with electric field gradients, 2 runs (13 atoms): 9 s (500 k-points) and 16 s (1,215 k-points) on 16 vCPUs (AMD EPYC).", "r²SCAN single point (13 atoms, 500 k-points): 13 s on 16 vCPUs (AMD EPYC).", "Together these used 10 vCPU-minutes."]}}